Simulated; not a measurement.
{"property": "adsorption energy", "adsorbate": "N2", "adsorbate_name": "nitrogen", "adsorbate_formula": "N2", "surface": "bare amorphous InGaZnO₄", "series": ["Adsorption of light diatomic gases on bare amorphous InGaZnO₄, changing the molecule"], "definition": "The energy of the slab with one adsorbate, less those of the relaxed clean slab and the free adsorbate, so that a negative one means binding. It has no zero-point, thermal or spin–orbit term.", "method": "Plane-wave PAW DFT, with a dipole correction and Gaussian smearing of 0.01 eV, extrapolated to none. r²SCAN+rVV10 relaxed the slabs at a cutoff of 570 eV with the Γ point. rev-vdW-DF2, RPBE-D3, HSE06-D3 and ωB97M-V are self-consistent single points on those structures, at 510 eV (570 for ωB97M-V). D3 is the dftd3 library's, with zero damping for RPBE and Becke–Johnson damping for HSE06. The free adsorbate is in a box, at Γ. The DFT code's cutoffs are the middle of a smooth edge, and its single points have its search for lower electronic states. The slab's runs have no spin, and that with the adsorbate was tested for a magnetic state.", "slab": "The slab was cut from a glass that the learned potential PET-MAD-S 1.6 quenched from the melt, and that r²SCAN+rVV10 relaxed to zero stress. Its lower part is held, and carries three split water molecules. That potential placed the water, and annealed the slab, and r²SCAN+rVV10 then chose among several forms. Its cell has 51 O, 12 Zn, 12 In, 12 Ga and 6 H, and one adsorbate on one side, which is 0.86 per nm².", "search": "The learned potential PET-MAD with D3 proposed poses from 80 starts and 24 further moves. DFT took a few steps in 10 trials, and went on to relax 4. The search was for the whole molecule, and didn't look for its reactions, whose products may lie much lower. Starts were put in contact, so a barrier may lie between the gas and a structure here.", "known_errors": "Against 25 measured energies of small molecules on bare MgO, TiO₂ and ZnO, r²SCAN+rVV10 passed our check. It missed them by 0.12 eV on average (20% of their mean), always binding too strongly, and changes between like cases by 0.08 eV (23%). The other methods' errors in the energies were 9% in rev-vdW-DF2, 17% in RPBE-D3, 24% in HSE06-D3 and 19% in ωB97M-V. None of those faces was a glass, so this case counts as unchecked. In 76 adsorptions of molecules on silicon and, less often, its oxide and nitride, mostly weak ones, the mean differences from our values corrected to CCSD(T) were 8% (0.05 eV) for r²SCAN+rVV10, 10% for rev-vdW-DF2, 12% for ωB97M-V, 15% for RPBE-D3 and 17% for HSE06-D3. In 70 random cases, two searches that were at least as thorough as this one differed by over 0.05 eV in five (by up to 1.2 eV, or about 50%), and in a sixth only one of them found a minimum with the molecule whole. So a lower structure is missed in a few per cent or more. In 25 cases, 1.3 to 2 times the area moved the energy by 0.02 eV on average (1%), and 0.19 at most. In 27 cases on nine crystalline faces, a slab half as thick again moved it by 0.01 eV on average (1%) and 0.08 at most, but on rutile TiO₂(110) the thickness moved it by up to 0.3 eV (12%). ", "notes": ["This is one patch of 1.2 nm² of one glass, whose sites differ from each other and from other patches'."], "adsorption_energy_eV": {"r²SCAN+rVV10": -0.38, "rev-vdW-DF2": -0.27, "RPBE-D3": -0.24, "HSE06-D3": -0.34, "ωB97M-V": -0.35}, "agreement": "The 5 functionals agree on the sign. They span 0.14 eV, or 37% of r²SCAN+rVV10's value.", "in_r²SCAN+rVV10": {"geometry": {"about": "A bond here is a distance within 0.4 Å of the sum of two covalent radii, or 0.3 Å with H.", "binding": "1 of its N is bonded to 1 Zn of the surface.", "bonds_to_the_surface": {"adsorbate N to surface Zn (which had bonds to 3 O)": {"ang": [2.27], "bond_index_ICOBI": [0.11]}}, "height_of_its_lowest_N_over_the_outermost_O_ang": 0.41, "its_most_changed_bonds_free_and_adsorbed_ang": {"N–N": [[1.092, 1.092]]}, "largest_move_in_the_slab_but_for_H_ang": {"Zn": 0.14}, "shortest_distance_to_its_periodic_images_ang": 10.66}, "parts_of_the_energy_eV": {"straining_the_slab": 0.04, "straining_the_adsorbate": 0.0, "joining_the_two_in_those_shapes": -0.42}, "rVV10's_term_within_the_whole_eV": -0.1, "bader_charges_e": {"net_on_the_adsorbate's_atoms": 0.03, "at_its_closest_bonds_before_and_after": {"adsorbate N": [0.0, -0.11], "surface Zn (which had bonds to 3 O)": [1.28, 1.31]}}, "dipole_of_the_free_adsorbate_debye": 0.0, "shift_of_the_vacuum_level_on_adsorption_eV": -0.33, "vibrations": {"about": "Harmonic and unscaled. The slab is fixed but for atoms bonded to the adsorbate (unless 6.5 or more times as heavy as their partner), so some modes are partly the slab's. The zero-point change is with all of it fixed. The adsorbed list has only modes with over 12% of their kinetic energy on the adsorbate. Modes against the surface are rough, and those under 100 cm⁻¹ aren't listed.", "free_per_cm": [2430], "adsorbed_per_cm": [2435, 148, 145, 140, 117], "change_of_zero_point_energy_on_adsorption_eV": 0.03}, "other_relaxed_structures": [{"binding": "No atom of it is within bonding distance of the surface, and it has no ordinary hydrogen bond.", "energy_from_the_same_zero_eV": -0.33}], "structure": {"about": "In Å, from the slab's nearest atom, with z along the outward normal.", "cell_ang": [[10.829, 0.0, 0.0], [0.318, 10.751, 0.0], [0.0, 0.0, 28.0]], "adsorbate": ["N 0.06 -0.64 3.29", "N 0.11 -0.49 2.21"], "nearest_atoms_of_the_slab": ["Zn 0.00 0.00 0.00", "O -1.87 -0.23 -0.34", "O 1.33 -1.27 -0.69", "O -1.90 -2.97 1.44", "O 0.35 1.84 -0.18", "Ga -2.31 -1.98 -0.04", "Zn 2.31 -2.82 0.24", "O 1.10 -4.01 0.93", "Ga -0.75 -4.05 0.54", "O -1.00 -3.04 -1.01"]}}, "orbital_levels_from_the_vacuum_eV": {"about": "A thin slab's edges differ from a thick crystal's, and may be those of either face. An empty level within 1.2 eV of the vacuum is left out.", "r²SCAN+rVV10": {"clean_slab_over_the_whole_zone": {"highest_filled": -7.22, "lowest_empty": -5.28}, "free_adsorbate": {"highest_filled": -10.7, "lowest_empty": -1.54}, "with_the_adsorbate_on_the_mesh": {"highest_filled": -6.97, "lowest_empty": -4.94, "shares_of_those_on_the_adsorbate": [0.0, 0.0]}}, "HSE06": {"clean_slab_over_the_whole_zone": {"highest_filled": -8.01, "lowest_empty": -4.99}, "free_adsorbate": {"highest_filled": -11.78}, "with_the_adsorbate_on_the_mesh": {"highest_filled": -7.75, "lowest_empty": -4.64, "shares_of_those_on_the_adsorbate": [0.0, 0.0]}}}, "runs_below": "They are those on the slab with its adsorbate, and any that ran out of memory. The references' had like inputs, and are left out with their warnings. The first steps were stopped after six on purpose, which the DFT code can call a failure.", "run_times": ["search for poses with the learned potential PET-MAD-S 1.6.0 and D3 (95 atoms): 866 s on 16 vCPUs (AMD EPYC).", "r²SCAN+rVV10 first steps from several poses in the DFT code, 3 runs (95 atoms): 111 to 391 s each on 8 vCPUs (AMD EPYC, Intel Xeon).", "r²SCAN+rVV10 relaxation, 4 runs (95 atoms): 42 to 127 s each on 8 vCPUs (AMD EPYC, Intel Xeon).", "r²SCAN+rVV10 forces at displaced structures, for vibrations, in the DFT code (95 atoms): 339 s on 8 vCPUs (AMD EPYC).", "r²SCAN+rVV10 single point, 2 runs (95 atoms): 126 to 213 s each on 8 vCPUs (AMD EPYC).", "rev-vdW-DF2 and RPBE single points (95 atoms): 42 s on 8 vCPUs (AMD EPYC).", "HSE06 single point (95 atoms): 286 s on 8 vCPUs (AMD EPYC).", "ωB97M-V single point (95 atoms): 774 s on 8 vCPUs (AMD EPYC)."]}